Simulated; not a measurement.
{"formula": "K2GeP2", "space_group": "Ibam", "property": "electric field gradients and quadrupole couplings", "method": {"name": "r²SCAN+rVV10", "program": "dft", "known_error": "In our tests on 74 crystals, 83 quadrupole couplings of various elements lay typically 10% from the measured ones, and within 25% four times in five, though small ones can be far off."}, "notes": ["The gradients are for atoms at rest. Vzz is the tensor's principal value of largest size. A coupling is the size of eQVzz/h, for the isotope's tabulated quadrupole moment Q (Stone, IAEA, INDC(NDS)-0833, 2021).", "The remaining notes are on the crystal's structure and ground state.", "The gap in r²SCAN+rVV10 is typically 20 to 30% too narrow, by our tests."], "caution": "Some of these results are doubtful; see the notes after them.", "structure": {"cell": {"a": 6.823, "b": 12.969, "c": 6.295}, "sites": [["K", "8j", 0.1623, 0.3549, 0], ["Ge", "4a", 0, 0, 0.25], ["P", "8j", 0.1713, 0.1, 0]], "relaxed_in": "r²SCAN+rVV10", "starting_structure": "a calculated one, made by putting other elements into a structure from the Materials Project or the Crystallography Open Database and relaxing it with the learned potential PET-OMat"}, "values": {"sites": {"K": {"Vzz_1e21_V_per_m2": 2.26, "asymmetry": 0.62, "Vzz_axis": "along c", "isotope": "39K", "quadrupole_coupling_size_MHz": 3.3, "highest_NQR_line_MHz": 1.75}, "Ge": {"Vzz_1e21_V_per_m2": -1.31, "asymmetry": 0.69, "isotope": "73Ge", "quadrupole_coupling_size_MHz": 6.2, "highest_NQR_line_MHz": 0.993}, "P": {"Vzz_1e21_V_per_m2": -8.71, "asymmetry": 0.87}}}, "ground_state": {"method": "r²SCAN+rVV10", "program": "dft", "energy_above_hull_meV_per_atom": 0, "magnetic_order": "none"}, "notes_on_the_results": {"notes": ["Where the asymmetry is near 1, Vzz's sign and axis say little."]}, "run_times": {"this_property": ["r²SCAN+rVV10 single point with electric field gradients (10 atoms, 128 k-points): 29 s on 4 vCPUs (Intel Xeon)."]}}